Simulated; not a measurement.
{"series": "β-Hydride elimination from tBu in MMe2(tBu), in the gas", "what_changes": "the central atom, M", "about": "These values are gathered from the members' own records, and the series may have further members that aren't given here. A pair of members is compared in the methods that have both. The methods disagree on it if two put it in opposite orders, each by more than any stated margin, and it's otherwise too close to tell if one is within that margin. Signs are counted likewise. A percentage is null where the mean size is within the margin. Agreement between methods doesn't show that they're right.", "quantities": [{"quantity": "the reaction's enthalpy at 298 K, in kJ/mol", "methods_and_checks": ["Single points, in Gaussian bases, on PBE0-D3(BJ) structures, with shared vibrational and spin–orbit terms. CCSD(T) is in a triple-zeta basis, with MP2's correction to quadruple zeta. A member may never have been made. The check that follows covers only the members that are marked as within it. On 16 measured enthalpies of reductive elimination (of H2, CH4, SiH4 or a halogen, mostly from groups 13 and 14), ωB97M-V is off by a mean of 11 kJ/mol (3.7%), and passes the marks that were set beforehand."], "members": [{"member": "BMe2(tBu)", "ωB97M-V": 109.8, "PBE0-D3(BJ)": 116.2, "r²SCAN-D4": 108.9, "ωB97M(2)": 111.0, "CCSD(T)": 108.6}, {"member": "AlMe2(tBu)", "ωB97M-V": 87.7, "PBE0-D3(BJ)": 96.4, "r²SCAN-D4": 88.5, "ωB97M(2)": 87.4, "CCSD(T)": 84.6}, {"member": "GaMe2(tBu)", "ωB97M-V": 81.8, "PBE0-D3(BJ)": 90.2, "r²SCAN-D4": 82.7, "ωB97M(2)": 85.1, "CCSD(T)": 85.6}, {"member": "InMe2(tBu)", "ωB97M-V": 67.5, "PBE0-D3(BJ)": 76.7, "r²SCAN-D4": 69.5, "ωB97M(2)": 72.4, "CCSD(T)": 73.2}], "agreement": {"margin": 4.0, "all methods": {"on_each_member's_sign": {"agree": 4, "disagree": 0}, "on_each_pair's_order": {"agree": 5, "disagree": 0, "too_close_to_tell": 1}}, "PBE0-D3(BJ) against ωB97M-V": {"on_each_member's_sign": {"agree": 4, "disagree": 0}, "on_each_pair's_order": {"agree": 6, "disagree": 0}, "mean_difference": 8.18, "mean_absolute_difference_as_percent_of_the_mean_size": 9.4, "mean_absolute_difference_in_changes_between_members_as_percent_of_their_mean_size": 6.6}, "r²SCAN-D4 against ωB97M-V": {"on_each_member's_sign": {"agree": 4, "disagree": 0}, "on_each_pair's_order": {"agree": 6, "disagree": 0}, "mean_difference": 0.7, "mean_absolute_difference_as_percent_of_the_mean_size": 1.3, "mean_absolute_difference_in_changes_between_members_as_percent_of_their_mean_size": 6.6}, "ωB97M(2) against ωB97M-V": {"on_each_member's_sign": {"agree": 4, "disagree": 0}, "on_each_pair's_order": {"agree": 5, "disagree": 0, "too_close_to_tell": 1}, "mean_difference": 2.28, "mean_absolute_difference_as_percent_of_the_mean_size": 2.8, "mean_absolute_difference_in_changes_between_members_as_percent_of_their_mean_size": 13.3}, "CCSD(T) against ωB97M-V": {"on_each_member's_sign": {"agree": 4, "disagree": 0}, "on_each_pair's_order": {"agree": 5, "disagree": 0, "too_close_to_tell": 1}, "mean_difference": 1.3, "mean_absolute_difference_as_percent_of_the_mean_size": 4.0, "mean_absolute_difference_in_changes_between_members_as_percent_of_their_mean_size": 23.6}}}, {"quantity": "the saddle point's enthalpy over the separate reactants at 298 K, in kJ/mol", "methods_and_checks": ["Single points, in Gaussian bases, on PBE0-D3(BJ) structures, with shared vibrational and spin–orbit terms. CCSD(T) is in a triple-zeta basis, with MP2's correction to quadruple zeta. A member may never have been made. The check that follows covers only the members that are marked as within it. A check on 9 measured activation energies (of β-hydride elimination from alkyls of B, Al and Ga, and of the decay of SiH4, Si2H6 and GeH4) missed its marks, as only 5 gave a saddle in PBE0. With ωB97M-V added for such saddles, 9 of the same cases give one, and ωB97M-V is off by a mean of 10 kJ/mol (6.3%), and most on Si2H6, whose saddle lies under its products. Its changes between like molecules are 83% off, and too few are clear for a verdict."], "members": [{"member": "BMe2(tBu)", "note": "It's within the check.", "ωB97M-V": 135.6, "PBE0-D3(BJ)": 125.7, "r²SCAN-D4": 123.8, "ωB97M(2)": 137.5, "CCSD(T)": 137.4}, {"member": "AlMe2(tBu)", "note": "It's within the check.", "ωB97M-V": 127.2, "PBE0-D3(BJ)": 117.4, "r²SCAN-D4": 106.7, "ωB97M(2)": 132.0, "CCSD(T)": 129.7}, {"member": "GaMe2(tBu)", "note": "It's within the check.", "ωB97M-V": 149.9, "PBE0-D3(BJ)": 141.9, "r²SCAN-D4": 130.2, "ωB97M(2)": 150.7, "CCSD(T)": 148.1}, {"member": "InMe2(tBu)", "ωB97M-V": 154.6, "PBE0-D3(BJ)": 147.6, "r²SCAN-D4": 135.7, "ωB97M(2)": 155.6, "CCSD(T)": 154.5}], "agreement": {"margin": 4.0, "all methods": {"on_each_member's_sign": {"agree": 4, "disagree": 0}, "on_each_pair's_order": {"agree": 6, "disagree": 0}}, "PBE0-D3(BJ) against ωB97M-V": {"on_each_member's_sign": {"agree": 4, "disagree": 0}, "on_each_pair's_order": {"agree": 6, "disagree": 0}, "mean_difference": -8.67, "mean_absolute_difference_as_percent_of_the_mean_size": 6.1, "mean_absolute_difference_in_changes_between_members_as_percent_of_their_mean_size": 10.9}, "r²SCAN-D4 against ωB97M-V": {"on_each_member's_sign": {"agree": 4, "disagree": 0}, "on_each_pair's_order": {"agree": 6, "disagree": 0}, "mean_difference": -17.7, "mean_absolute_difference_as_percent_of_the_mean_size": 12.5, "mean_absolute_difference_in_changes_between_members_as_percent_of_their_mean_size": 27.9}, "ωB97M(2) against ωB97M-V": {"on_each_member's_sign": {"agree": 4, "disagree": 0}, "on_each_pair's_order": {"agree": 6, "disagree": 0}, "mean_difference": 2.12, "mean_absolute_difference_as_percent_of_the_mean_size": 1.5, "mean_absolute_difference_in_changes_between_members_as_percent_of_their_mean_size": 13.4}, "CCSD(T) against ωB97M-V": {"on_each_member's_sign": {"agree": 4, "disagree": 0}, "on_each_pair's_order": {"agree": 6, "disagree": 0}, "mean_difference": 0.6, "mean_absolute_difference_as_percent_of_the_mean_size": 1.1, "mean_absolute_difference_in_changes_between_members_as_percent_of_their_mean_size": 15.3}}}]}